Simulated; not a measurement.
{"formula": "C2H18CoN2O12S2", "space_group": "P-1", "property": "Bader charges", "method": {"name": "r²SCAN+U+rVV10 (U = 2.3 eV on Co), with Bader's analysis of the density", "program": "our DFT code", "known_error": "In our tests on over 100 crystals, our DFT code's and VASP's mean charges of an element differed by 0.01 e in the median, and by about 0.3 e at most, in perchlorates, where our DFT code's match a calculation with all the electrons."}, "notes": ["Sites are numbered by element in the order of the structure's list, and are given only where an element's atoms differ by 0.05 e or more.", "A Bader charge is not an oxidation state: in a salt it's usually smaller, and in an alloy it also counts how the atoms share the space.", "Our own script averages the atoms' charges, and gives any maximum of the density on a bond between two like atoms of a non-metal or metalloid to those atoms.", "The remaining notes are on the crystal's structure and ground state.", "In our tests on oxides, the gap in r²SCAN with a U missed measured ones by 0.5 eV on average, and was about as often too wide as too narrow.", "r²SCAN+U+rVV10 can choose the wrong magnetic order, or give one to a crystal that really has none."], "caution": "The crystal's structure or ground state is in some doubt; see the notes after the results.", "values": {"mean_charges_e": {"N": -1.17, "H": 0.47, "Co": 1.52, "C": 0.31, "S": 4.07, "O": -1.37}, "charges_of_unlike_sites_e": {"H1": 0.64, "H2": 0.64, "H3": 0.51, "H4": 0.64, "H5": 0.52, "H6": 0.07, "H7": 0.64, "H8": 0.5, "H9": 0.09, "O1": -1.42, "O2": -1.28, "O3": -1.42, "O4": -1.26, "O5": -1.43, "O6": -1.42}, "mean_basin_volumes_Å3": {"N": 12.6, "H": 2.8, "Co": 9.3, "C": 7.8, "S": 3.5, "O": 16.2}}, "structure": {"cell": {"a": 6.762, "b": 6.949, "c": 7.18, "alpha": 75.03, "beta": 71.01, "gamma": 79.16}, "sites": [["N", "2i", 0.3173, 0.4927, 0.7602], ["H", "2i", 0.0455, 0.7551, 0.3485], ["H", "2i", 0.1641, 0.6253, 0.1867], ["H", "2i", 0.1964, 0.5934, 0.7204], ["H", "2i", 0.2461, 0.9562, 0.6277], ["H", "2i", 0.2543, 0.3755, 0.8752], ["H", "2i", 0.365, 0.3318, 0.5373], ["H", "2i", 0.4032, 0.9461, 0.7466], ["H", "2i", 0.4028, 0.5632, 0.8125], ["H", "2i", 0.4175, 0.6912, 0.3695], ["Co", "1a", 0, 0, 0], ["C", "2i", 0.4569, 0.4136, 0.584], ["S", "2i", 0.2054, 0.2181, 0.2537], ["O", "2i", 0.0036, 0.7419, 0.6026], ["O", "2i", 0.0687, 0.7483, 0.2079], ["O", "2i", 0.1758, 0.1767, 0.0707], ["O", "2i", 0.2583, 0.9231, 0.7648], ["O", "2i", 0.3206, 0.3973, 0.1855], ["O", "2i", 0.3282, 0.0449, 0.3489]], "relaxed_in": "r²SCAN+U+rVV10 (U = 2.3 eV on Co)", "starting_structure": "a measured one from the Crystallography Open Database"}, "ground_state": {"method": "r²SCAN+U+rVV10", "program": "our DFT code", "energy_above_hull_meV_per_atom": 50, "magnetic_order": "ferromagnetic", "kind_of_order_is_decided_in_this_method": false}, "notes_on_the_results": {"notes": ["The remaining notes are on the crystal's structure and ground state.", "The magnetic order is undecided, since the lowest states are too close to rank with confidence."]}, "run_times": {"this_property": ["Our DFT code, r²SCAN+U+rVV10 single point with Bader charges (37 atoms, 150 k-points, spin-polarised): 83 s on 16 vCPUs (AMD EPYC)."]}}